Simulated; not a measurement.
{"formula": "Cs3Pb2I2Cl5", "space_group": "I4/mmm", "property": "effective masses", "method": {"name": "r²SCAN+rVV10 without spin–orbit coupling or phonons, as the bare bands' conductivity masses, averaged over each edge's carriers at 300 K", "program": "The DFT code and BoltzTraP2 26.3.1", "known_error": "Without spin–orbit coupling, masses in compounds of Tl, Pb, Bi, Po or At can be far off, and in our tests on two lead chalcogenides were about four times the measured ones or more."}, "notes": ["A carrier's mass is the harmonic mean over directions.", "The distance to the next band is the least at one k-point, among the states within 0.1 eV of the edge.", "Spin–orbit coupling on its heavy atoms can change the masses markedly.", "Values are capped at 50 mₑ. A heavier mass is only rough, and the interpolation's noise can make it far too light.", "Coordinates of k are in the reciprocal axes of the conventional cell.", "The remaining notes are on the crystal's structure and ground state.", "Without spin–orbit coupling, the gap in r²SCAN+rVV10 of a halide of Tl or Pb is typically about 10% too narrow.", "With spin–orbit coupling a gap in r²SCAN+rVV10 is usually too narrow, so it needn't be nearer the real one than the gap without."], "values": {"electron_mass_mₑ": 0.43, "electron_masses_by_direction_mₑ": {"in the ab plane": 0.29, "along c": 3.7}, "electron_density_of_states_mass_mₑ": 0.84, "effective_density_of_conduction_states_at_300_K_per_cm3": 1.9e+19, "conduction_bottom_at": "zone-boundary point k = (0.5, 0.5, 0)", "distance_to_the_next_conduction_band_eV": 0.0, "hole_mass_mₑ": 0.48, "hole_masses_by_direction_mₑ": {"in the ab plane": 0.32, "along c": "over 50"}, "hole_density_of_states_mass_mₑ": 0.92, "effective_density_of_valence_states_at_300_K_per_cm3": 2.2e+19, "valence_top_at": "zone-boundary point k = (0.5, 0.5, 0)", "distance_to_the_next_valence_band_eV": 0.35}, "structure": {"cell": {"a": 5.627, "c": 29.849}, "sites": [["Cs", "2a", 0, 0, 0], ["Cs", "4e", 0, 0, 0.1709], ["Pb", "4e", 0, 0, 0.4052], ["I", "4e", 0, 0, 0.2987], ["Cl", "2b", 0, 0, 0.5], ["Cl", "8g", 0, 0.5, 0.0888]], "relaxed_in": "r²SCAN+rVV10", "starting_structure": "a calculated one from the Alexandria database"}, "ground_state": {"method": "r²SCAN+rVV10", "program": "dft", "energy_above_hull_meV_per_atom": 7, "magnetic_order": "none"}, "notes_on_the_results": {"notes": ["Holes, whose edge lies at the zone-boundary point k = (0.5, 0.5, 0): 0.32 mₑ in the ab plane and 5400 along c, with a harmonic mean of 0.48. Their density-of-states mass, with all bands and valleys, is 0.92 mₑ. At the edge's own wavevector, the next band lies 0.35 eV lower. Among the states within 0.1 eV of the edge, that vertical distance is no smaller."]}, "run_times": {"this_property": ["r²SCAN+rVV10 single point with band energies (12 atoms, 25 k-points, bands at 21 k-points): 16 s on 4 vCPUs (AMD EPYC).", "r²SCAN+rVV10 single point with band energies, 5 runs (12 atoms, 25 k-points): from 10 s (bands at 58 k-points) to 26 s (bands at 320 k-points) on 16 vCPUs (AMD EPYC), summing to 86 s.", "BoltzTraP2, band interpolation and Boltzmann transport (12 atoms, 6 bands, 387 irreducible k-points): 6 s on 4 vCPUs (Intel Xeon).", "Together these used 24 vCPU-minutes."]}}